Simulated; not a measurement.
{"formula": "C2H6KN4O4P", "space_group": "Fdd2", "property": "relaxed structure and formation energy", "method": {"name": "r²SCAN+rVV10", "program": "dft", "known_error": "On molecular and organic crystals with hydrogen in our tests, none with a Hubbard U, it put 14 formation energies 0.1 eV per atom below their measured enthalpies, and made volumes 5% too small, on average. Its competing phases and elements may have used any of our builds. Put on one zero, their energies agreed within 0.13 meV per atom in nine of ten, but about one magnetic run in fifty ended in another state."}, "notes": ["A learned potential took the relaxation's first steps, and DFT finished it. No distortion of lower symmetry was looked for, except any that an order of spins or orbitals brings, so the crystal may be unstable against one.", "The hull is built from a list of measured and predicted phases of these elements, in the same method. Most of those were relaxed by a learned potential and then loosely by DFT, which in a few left the potential's cell as it was.", "The formation energy leaves out zero-point energy, which matters with so much hydrogen, and in our tests those of compounds rich in N–H bonds lay 0.06 to 0.19 eV per atom below their measured enthalpies.", "The groups are judged by their atoms' distances, and leave out bonds to metals.", "A label such as O1 counts that element's sites, in the structure's order.", "Our list of phases has no other structure of this formula, so none was compared.", "The gap in r²SCAN+rVV10 is typically 20 to 30% too narrow, by our tests."], "structure": {"cell": {"a": 10.336, "b": 12.542, "c": 10.842}, "sites": [["K", "8a", 0, 0, -0.0043], ["C", "16b", 0.0821, 0.1377, 0.7138], ["P", "8a", 0, 0, 0.3133], ["O", "16b", 0.0178, 0.3607, 0.28], ["O", "16b", 0.032, 0.1003, 0.245], ["N", "16b", 0.0981, 0.2987, 0.9497], ["N", "16b", 0.1219, 0.2288, 0.6562], ["H", "16b", 0.0281, 0.2941, 0.8848], ["H", "16b", 0.0669, 0.2939, 0.679], ["H", "16b", 0.1132, 0.4796, 0.2327]], "relaxed_in": "r²SCAN+rVV10", "before_relaxation": {"source": "a calculated one from the Materials Project", "space_group": "Fdd2", "cell": {"a": 10.415, "b": 12.868, "c": 11.509}, "sites": [["K", "8a", 0, 0, 0], ["C", "16b", 0.0821, 0.1398, 0.7124], ["P", "8a", 0, 0, 0.3198], ["O", "16b", 0.0191, 0.3615, 0.2735], ["O", "16b", 0.0302, 0.099, 0.2549], ["N", "16b", 0.0953, 0.3039, 0.9489], ["N", "16b", 0.1222, 0.2302, 0.6592], ["H", "16b", 0.0268, 0.3023, 0.8857], ["H", "16b", 0.0688, 0.2944, 0.6831], ["H", "16b", 0.1147, 0.4854, 0.2261]]}}, "values": {"formation_energy_eV_per_atom": -0.996, "energy_above_hull_meV_per_atom": 30, "cohesive_energy_eV_per_atom": 4.58, "band_gap_eV": 5.87, "gap_is_direct": false, "least_direct_gap_eV": 5.91, "density_g_per_cm3": 2.08, "volume_Å3_per_atom": 9.76, "magnetic_order": "none", "covalent_groups_of_non_metals_per_formula_unit": {"C2H6N4O4P": 1}, "dimensions_of_bonding": 3, "is_polar": true, "nearest_neighbours_Å": {"N–H": 1.01, "C–O": 1.26, "P–O": 1.5, "K–O": 2.8}, "neighbours": {"K": "8 O at 2.80 to 3.00 Å [distorted KO₈ cube]", "C": "1 O at 1.26 Å and 2 N at 1.34 and 1.37 Å", "P": "2 O at 1.50 Å (121° apart) and 2 N at 1.69 Å", "O1": "1 C at 1.26 Å and 2 K at 2.80 and 2.92 Å", "O2": "1 P at 1.50 Å and 2 K at 2.93 and 3.00 Å", "N1": "2 H at 1.01 and 1.02 Å (118° apart) and 1 C at 1.34 Å", "N2": "1 H at 1.03 Å, 1 C at 1.37 Å and 1 P at 1.69 Å (C–N–P 130°)", "H1": "1 N at 1.01 Å, facing 1 O at 2.11 Å (N–H···O 133°)", "H2 and H3": "1 N at 1.02 to 1.03 Å, facing 1 O at 1.82 to 1.86 Å (N–H···O 170 to 171°)"}, "lowest_mixture_of_other_formulas": [{"formula": "(NH4)7(HPO4)2(PO4)", "space_group": "P2_1", "share_of_atoms": 0.481, "formation_energy_eV_per_atom": -1.047, "structure_is_from": "the Materials Project"}, {"formula": "K2HPO4", "space_group": "Pna2_1", "share_of_atoms": 0.222, "formation_energy_eV_per_atom": -2.25}, {"formula": "N2", "space_group": "P4_2/mnm", "share_of_atoms": 0.13, "formation_energy_eV_per_atom": -0.047, "structure_is_from": "the Materials Project"}, {"formula": "C", "share_of_atoms": 0.097}, {"formula": "C3H6N6", "space_group": "P2_1/c", "share_of_atoms": 0.069, "formation_energy_eV_per_atom": -0.23}], "energy_above_that_mixture_meV_per_atom": 30}, "notes_on_the_results": {"notes": ["Through its 1 O and 2 N, C shares a corner with 1 P. Through its 2 O and 2 N, P shares corners with 2 C. That count leaves out K.", "The formation energy is relative to bcc K, graphite, black P (measured enthalpies usually start from red P or else from white P, which lies higher), O₂ molecules, N₂ molecules and H₂ molecules.", "The relaxed crystal is itself among the listed phases, one from the Materials Project, and the Materials Project or the COD lists a sample in its space group.", "No moments survive from a start with parallel spins.", "The band gap is indirect, from a point near k = (0, 0, 0.67) to the zone-boundary point k = (0.5, 0.5, 0.5). The least direct gap lies at a point near k = (0.21, 0.25, 0.83). Here k is in the reciprocal axes of the conventional cell."]}, "run_times": {"relaxation_and_ground_state": ["The learned potential PET-MAD, first guess at the structure, which DFT may not use (36 atoms): 19 s on 4 vCPUs (AMD EPYC).", "r²SCAN+rVV10 single point, 2 runs (36 atoms): 13 s (5×5×5 k-mesh) and 14 s (3×3×3 k-mesh, spin-polarised) on 16 vCPUs (AMD EPYC).", "r²SCAN+rVV10 relaxation (36 atoms, 3×3×3 k-mesh, 8 steps): 15 s on 16 vCPUs (AMD EPYC).", "r²SCAN+rVV10 single point with band energies, 2 runs (36 atoms, 3×3×3 k-mesh): 16 s (bands at 53 k-points) and 19 s (bands at 60 k-points) on 16 vCPUs (AMD EPYC).", "Together these used 22 vCPU-minutes."]}}